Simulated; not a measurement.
{"material": "amorphous SiO₂/largely crystalline HfO₂ with an oxide layer of 75% Ca and 25% Nb", "family": "dipole layers between amorphous silica and largely crystalline hafnia", "design": {"dopant": "Nb", "codopant": "Ca", "share": 75}, "added_cations_1e14_per_cm2": {"Ca": 5.44, "Nb": 1.81}, "method": "Learned potentials made this structure. NEP89 quenched the two films, and PET-MAD relaxed them, and then, with every mass set to 25 u, melted the middle of the stack at 5000 K, held it at 3200 K for 4.5 ps, cooled it to 1400 K in 9 ps and then to 100 K, and relaxed it. r²SCAN at 500 eV (PAW, Γ point, dipole correction) then relaxed it for up to 12 steps, towards 0.12 eV/Å. Atoms tagged 0 stayed where the potentials put them, and those tagged 2 moved as one body. The undoped stacks' and crystalline oxides' values were calculated beforehand in the DFT code, with the same PAW files. A threshold shift is the vacuum step of a blank, which is the same stack with a layer of HfO₂, less this stack's.", "check_against_measurements": "This method missed its check: for six elements, differences between mean shifts were 0.32 V off, where 0.25 was allowed and predicting no change gives 0.44. That supports a large change's direction, and not its size. The other quantities are unchecked. No measured shift was compared for Ca. No measured shift was compared for Nb.", "limits": "There is no silicon channel, gate metal or fixed charge, and the layer was put at the interface by hand. The potentials have no explicit long-range electrostatics. PET-MAD's energies favour large dipoles more than r²SCAN's do, so it probably exaggerates differences between layers. The slab's free faces can set its gap. The melt's height is fixed by an assumed volume for each oxide, which the added thickness mostly repeats.", "note": "This is one small glass. Its step scatters from glass to glass by 0.6 to 1.2 V, depending on the layer, so only the mean of many is a prediction. A state's shares are as the DFT code divides it among the atoms, and another division would give other shares.", "zero_of_the_shifts": "The blank only adds HfO₂ to HfO₂, which should shift nothing, yet its vacuum step lies 0.26 ± 0.05 V from that of the stack with no layer, for an unknown cause. So the zero of these shifts is unsure by about that much, and those from the blank were mostly more negative than the measured ones.", "threshold_shift_of_all_cells_V": {"mean": -0.777, "standard_error": 0.077, "cells": 128, "mean_from_the_stack_with_no_layer": -0.513}, "r2SCAN": {"vacuum_step_hafnia_less_silica_eV": -1.938, "slab_gap_eV": 3.63, "highest_filled_state_shares": {"O": 0.95, "Si": 0.04, "Hf": 0.0, "Nb": 0.0, "Ca": 0.02}, "lowest_empty_state_shares": {"O": 0.33, "Si": 0.02, "Hf": 0.03, "Nb": 0.59, "Ca": 0.02}, "threshold_shift_V": -0.065, "largest_force_left_eV_per_angstrom": 0.096, "dopants": {"Ca": {"effective_coordination_number": 4.95, "oxygen_bond_angstrom": 2.364, "share_of_its_oxygens_on_Si": 0.67, "share_of_its_oxygens_on_Hf": 0.38}, "Nb": {"effective_coordination_number": 4.72, "oxygen_bond_angstrom": 1.925, "share_of_its_oxygens_on_Si": 0.6, "share_of_its_oxygens_on_Hf": 0.3}}, "Si_O_Si_bridges": 41, "oxygens_on_one_Si": 16, "O_O_bonds": 0}, "structure_from_the_learned_potentials": {"cell_angstrom": [10.5, 10.5, 30.0], "elements": "O O Si O Si Si Si O O O O Si O O O O O O O Si O Si O Si O Si Si O O Si O Si O O O O O Si O O Si O Si Si O O Si O O O O Si Si O O O Si O Si O O O O O O O O Si O Si Si O Hf O O Hf O Hf O O Hf O Hf O O O O O Hf Hf O O Hf O O O O Hf O O Hf O O O O O O O Hf Hf O O O O Hf O Hf O Hf Hf O O Hf Hf Hf O O Hf O O Hf O Hf O O O O Hf O Hf O O O O O O O Nb O Ca O Nb O O Ca O Ca O O Ca Ca O Ca", "tags": "0111000110110110100101010110110110111100010001011111101100011000100111012211111112222121122112112121121111221221212222211222112122222111221121211111111111111111111", "positions_angstrom": [[1.367, 3.552, 9.381], [8.063, 2.955, 12.792], [6.802, 5.021, 9.954], [5.384, 2.895, 11.969], [2.68, 0.043, 7.586], [1.785, 3.06, 7.885], [7.221, 2.867, 6.27], [4.024, 8.895, 16.049], [9.759, 10.314, 14.481], [1.906, 1.447, 7.818], [7.093, 1.164, 11.164], [5.108, 9.313, 14.892], [5.672, 4.278, 8.973], [1.572, 9.007, 14.761], [6.386, 8.366, 15.051], [3.459, 10.0, 8.932], [3.745, 2.305, 13.907], [0.466, 3.497, 6.96], [2.461, 7.602, 8.912], [4.508, 1.698, 15.567], [6.526, 1.433, 5.868], [0.356, 9.219, 13.759], [8.234, 2.994, 7.622], [7.461, 10.148, 10.873], [9.153, 5.465, 6.892], [6.947, 2.692, 11.581], [9.592, 3.68, 12.792], [6.089, 9.77, 7.102], [9.017, 9.974, 11.269], [4.717, 9.492, 12.024], [8.081, 5.749, 9.21], [0.107, 10.199, 10.926], [0.057, 3.515, 11.522], [5.876, 3.805, 6.483], [8.486, 0.478, 16.858], [0.823, 9.841, 12.332], [6.25, 5.884, 11.172], [1.209, 2.687, 10.758], [10.291, 7.312, 8.205], [7.688, 7.738, 7.68], [4.943, 3.433, 7.793], [10.271, 2.955, 14.044], [8.811, 6.591, 8.013], [9.366, 3.856, 6.74], [3.839, 0.305, 6.438], [3.853, 8.527, 11.057], [5.399, 0.698, 6.835], [2.65, 2.609, 11.554], [10.139, 7.772, 13.435], [6.906, 5.491, 15.405], [4.463, 8.772, 13.449], [10.314, 6.215, 13.881], [8.377, 5.157, 16.057], [5.242, 8.067, 8.892], [7.538, 3.66, 10.485], [9.584, 6.044, 15.361], [3.756, 8.474, 9.464], [8.5, 3.417, 5.35], [6.584, 8.789, 8.27], [4.247, 0.518, 11.908], [9.338, 5.29, 12.942], [1.533, 9.385, 7.289], [3.312, 3.668, 7.583], [7.314, 9.8, 9.319], [2.786, 6.387, 19.543], [0.505, 9.265, 9.682], [5.182, 1.82, 8.025], [9.648, 10.065, 16.131], [6.343, 9.287, 11.731], [4.007, 2.075, 12.344], [1.046, 8.33, 8.468], [0.574, 1.203, 10.539], [8.394, 9.618, 23.115], [4.896, 0.554, 24.643], [2.977, 10.363, 18.443], [3.047, 2.684, 20.559], [1.406, 8.866, 20.892], [4.667, 5.453, 19.404], [8.384, 9.344, 20.922], [4.952, 9.473, 20.984], [10.302, 2.732, 20.577], [10.141, 5.486, 22.834], [1.389, 4.367, 23.119], [3.144, 0.23, 22.831], [3.142, 5.478, 22.825], [10.075, 3.954, 19.004], [10.144, 0.235, 22.823], [4.324, 5.588, 14.411], [10.389, 7.214, 17.33], [6.643, 6.954, 24.216], [1.391, 0.552, 24.644], [4.75, 5.645, 17.267], [5.016, 10.485, 18.85], [1.389, 2.994, 24.594], [3.735, 3.277, 16.14], [6.828, 9.166, 18.756], [4.888, 2.996, 24.598], [8.331, 5.275, 19.446], [3.141, 2.952, 22.637], [4.559, 8.362, 18.826], [6.489, 2.668, 20.525], [8.39, 5.806, 24.65], [10.459, 6.456, 19.33], [1.629, 8.143, 17.209], [9.093, 1.326, 20.097], [1.42, 4.186, 20.998], [10.142, 8.209, 22.637], [6.642, 8.207, 22.633], [6.496, 7.961, 20.484], [10.143, 6.956, 24.222], [4.892, 5.804, 24.639], [4.831, 6.811, 20.971], [10.144, 2.959, 22.636], [8.321, 3.903, 21.008], [3.143, 6.951, 24.212], [3.142, 8.204, 22.629], [10.144, 1.702, 24.217], [6.644, 0.235, 22.826], [6.643, 1.7, 24.221], [1.422, 4.984, 18.91], [1.182, 5.57, 17.054], [8.394, 0.553, 24.643], [1.392, 9.618, 23.115], [3.143, 1.701, 24.222], [10.05, 8.043, 20.561], [6.706, 3.888, 18.966], [8.392, 8.248, 24.589], [3.317, 8.164, 20.417], [4.892, 8.246, 24.587], [8.394, 2.994, 24.591], [4.892, 4.363, 23.119], [6.643, 5.482, 22.827], [8.393, 4.37, 23.121], [3.176, 3.895, 18.955], [4.661, 1.553, 20.261], [6.521, 6.378, 19.159], [1.395, 8.246, 24.588], [4.894, 9.617, 23.115], [4.928, 4.056, 20.954], [8.461, 10.34, 19.015], [1.395, 5.805, 24.645], [5.097, 1.122, 17.166], [6.638, 2.956, 22.64], [9.817, 8.854, 18.741], [8.342, 6.794, 20.764], [1.44, 1.639, 20.318], [9.337, 8.51, 16.24], [5.055, 4.582, 15.729], [5.35, 0.406, 14.751], [7.038, 2.322, 17.342], [8.497, 5.974, 17.492], [2.316, 9.954, 16.755], [5.945, 2.78, 15.381], [1.312, 5.698, 14.041], [2.653, 7.022, 15.392], [2.99, 0.907, 15.778], [6.219, 7.544, 17.138], [0.514, 0.13, 16.8], [8.542, 3.593, 16.204], [1.858, 3.491, 14.726], [8.383, 1.864, 14.735], [6.802, 1.122, 19.233], [6.177, 6.729, 13.217]]}, "structure_after_r2SCAN": {"cell_angstrom": [10.5, 10.5, 30.0], "elements": "O O Si O Si Si Si O O O O Si O O O O O O O Si O Si O Si O Si Si O O Si O Si O O O O O Si O O Si O Si Si O O Si O O O O Si Si O O O Si O Si O O O O O O O O Si O Si Si O Hf O O Hf O Hf O O Hf O Hf O O O O O Hf Hf O O Hf O O O O Hf O O Hf O O O O O O O Hf Hf O O O O Hf O Hf O Hf Hf O O Hf Hf Hf O O Hf O O Hf O Hf O O O O Hf O Hf O O O O O O O Nb O Ca O Nb O O Ca O Ca O O Ca Ca O Ca", "tags": "0111000110110110100101010110110110111100010001011111101100011000100111012211111112222121122112112121121111221221212222211222112122222111221121211111111111111111111", "positions_angstrom": [[1.367, 3.552, 9.381], [8.145, 2.775, 12.792], [6.787, 5.048, 9.96], [5.427, 2.869, 12.088], [2.68, 0.043, 7.586], [1.785, 3.06, 7.885], [7.221, 2.867, 6.27], [4.093, 8.727, 16.068], [9.725, 10.057, 14.626], [1.906, 1.447, 7.818], [7.038, 1.207, 11.02], [5.202, 9.153, 14.942], [5.672, 4.278, 8.973], [1.639, 8.922, 14.73], [6.45, 8.174, 15.142], [3.459, 10.0, 8.932], [3.739, 2.249, 13.966], [0.466, 3.497, 6.96], [2.461, 7.602, 8.912], [4.585, 1.502, 15.691], [6.526, 1.433, 5.868], [0.35, 9.063, 13.812], [8.234, 2.994, 7.622], [7.46, 10.19, 10.854], [9.153, 5.465, 6.892], [6.965, 2.674, 11.613], [9.657, 3.535, 12.831], [6.089, 9.77, 7.102], [9.012, 10.061, 11.265], [4.761, 9.457, 12.06], [8.081, 5.749, 9.21], [0.115, 10.177, 10.95], [0.128, 3.472, 11.561], [5.876, 3.805, 6.483], [8.545, 0.121, 17.083], [0.735, 9.705, 12.371], [6.209, 5.949, 11.138], [1.278, 2.665, 10.768], [10.291, 7.312, 8.205], [7.688, 7.738, 7.68], [4.943, 3.433, 7.793], [10.339, 2.778, 14.065], [8.811, 6.591, 8.013], [9.366, 3.856, 6.74], [3.839, 0.305, 6.438], [3.877, 8.536, 11.063], [5.399, 0.698, 6.835], [2.734, 2.592, 11.527], [10.156, 7.591, 13.561], [7.038, 5.234, 15.665], [4.58, 8.641, 13.463], [10.342, 6.03, 13.99], [8.529, 4.858, 16.232], [5.242, 8.067, 8.892], [7.527, 3.739, 10.596], [9.691, 5.765, 15.49], [3.756, 8.474, 9.464], [8.5, 3.417, 5.35], [6.584, 8.789, 8.27], [4.264, 0.476, 12.003], [9.346, 5.126, 13.052], [1.533, 9.385, 7.289], [3.312, 3.668, 7.583], [7.314, 9.8, 9.319], [3.018, 5.936, 19.695], [0.505, 9.265, 9.682], [5.182, 1.82, 8.025], [9.686, 9.757, 16.281], [6.386, 9.327, 11.758], [4.028, 2.045, 12.41], [1.046, 8.33, 8.468], [0.669, 1.161, 10.604], [8.57, 9.124, 23.307], [5.072, 0.059, 24.834], [3.027, 10.272, 18.425], [3.158, 2.226, 20.734], [1.604, 8.449, 21.088], [4.886, 4.958, 19.591], [8.535, 8.942, 21.11], [5.143, 8.969, 21.184], [10.41, 2.318, 20.757], [10.318, 4.992, 23.025], [1.566, 3.872, 23.311], [3.32, -0.264, 23.022], [3.318, 4.983, 23.016], [10.222, 3.592, 19.216], [10.32, -0.259, 23.014], [4.491, 5.485, 14.569], [10.588, 6.905, 17.486], [6.82, 6.459, 24.407], [1.568, 0.058, 24.835], [4.927, 5.273, 17.475], [5.042, 10.186, 18.935], [1.565, 2.5, 24.785], [3.835, 3.061, 16.269], [6.917, 8.763, 18.961], [5.065, 2.501, 24.789], [8.478, 4.876, 19.61], [3.318, 2.457, 22.829], [4.452, 8.181, 18.905], [6.719, 2.197, 20.695], [8.567, 5.311, 24.841], [10.753, 6.151, 19.497], [1.758, 7.86, 17.131], [8.954, 1.043, 20.399], [1.572, 3.723, 21.184], [10.318, 7.714, 22.828], [6.819, 7.713, 22.824], [6.72, 7.539, 20.685], [10.32, 6.462, 24.413], [5.069, 5.31, 24.83], [5.045, 6.367, 21.083], [10.32, 2.465, 22.827], [8.473, 3.537, 21.209], [3.32, 6.456, 24.404], [3.319, 7.709, 22.82], [10.321, 1.208, 24.409], [6.821, -0.26, 23.017], [6.82, 1.206, 24.412], [1.6, 4.598, 19.058], [1.294, 5.17, 17.223], [8.57, 0.058, 24.835], [1.569, 9.123, 23.306], [3.32, 1.206, 24.413], [10.248, 7.682, 20.714], [6.865, 3.494, 19.168], [8.569, 7.753, 24.78], [3.507, 7.702, 20.594], [5.068, 7.751, 24.778], [8.571, 2.5, 24.782], [5.069, 3.868, 23.31], [6.82, 4.988, 23.019], [8.57, 3.875, 23.312], [3.328, 3.442, 19.145], [4.784, 1.098, 20.455], [6.688, 6.018, 19.286], [1.571, 7.752, 24.779], [5.07, 9.122, 23.306], [5.121, 3.575, 21.15], [8.512, 9.974, 19.224], [1.571, 5.31, 24.836], [5.181, 0.866, 17.249], [6.814, 2.461, 22.831], [9.959, 8.544, 18.922], [8.557, 6.395, 20.904], [1.512, 1.199, 20.493], [9.458, 8.19, 16.416], [5.162, 4.364, 15.851], [5.418, 0.249, 14.801], [7.137, 1.998, 17.44], [8.745, 5.597, 17.69], [2.381, 9.766, 16.779], [6.032, 2.573, 15.489], [1.354, 5.535, 14.101], [2.762, 6.977, 15.171], [3.059, 0.728, 15.818], [6.257, 7.263, 17.258], [0.566, -0.121, 16.873], [8.679, 3.28, 16.317], [1.881, 3.346, 14.941], [8.489, 1.646, 14.746], [6.856, 0.742, 19.276], [6.211, 6.627, 13.228]]}, "run_times": ["melt and quench of 2 cells with the learned potential PET-MAD, 64 runs (163 atoms): 3,437 to 7,328 s each on 4 vCPUs (AMD EPYC).", "r²SCAN relaxation, 128 runs (163 atoms): 124 to 927 s each on 16 vCPUs (AMD EPYC, Intel Xeon).", "HSE06 single point, 4 runs (163 atoms): 582 to 1,084 s each on 16 vCPUs (AMD EPYC, Intel Xeon)."]}